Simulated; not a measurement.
{"formula": "Ca2YbSbBr3", "space_group": "P4/mmm", "property": "Bader charges", "method": {"name": "r²SCAN+rVV10, with Bader's analysis of the density", "program": "our DFT code", "known_error": "In our tests on over 100 crystals, our DFT code's and VASP's mean charges of an element differed by 0.01 e in the median, and by about 0.3 e at most, in perchlorates, where our DFT code's match a calculation with all the electrons."}, "notes": ["A Bader charge is not an oxidation state: in a salt it's usually smaller, and in an alloy it also counts how the atoms share the space.", "Our own script averages the atoms' charges, and gives any maximum of the density on a bond between two like atoms of a non-metal or metalloid to those atoms.", "The values leave out spin–orbit coupling.", "The remaining notes are on the crystal's structure and ground state.", "r²SCAN binds trivalent Yb too weakly, by about 0.6 eV for each Yb atom beyond its usual error, and divalent YbCl₂ by 0.4, in our tests against measurement.", "r²SCAN puts ytterbium's filled 4f states too high, so the real gap may be much wider than r²SCAN's.", "With spin–orbit coupling a gap in r²SCAN+rVV10 is usually too narrow, so it needn't be nearer the real one than the gap without."], "values": {"mean_charges_e": {"Ca": 1.49, "Yb": 1.47, "Sb": -1.93, "Br": -0.84}, "mean_basin_volumes_Å3": {"Ca": 14.5, "Yb": 18.1, "Sb": 48.7, "Br": 40.8}}, "structure": {"cell": {"a": 6.04, "c": 6.047}, "sites": [["Ca", "2e", 0, 0.5, 0.5], ["Yb", "1a", 0, 0, 0], ["Sb", "1b", 0, 0, 0.5], ["Br", "1d", 0.5, 0.5, 0.5], ["Br", "2f", 0, 0.5, 0]], "relaxed_in": "r²SCAN+rVV10", "starting_structure": "a calculated one from the Open Quantum Materials Database"}, "ground_state": {"method": "r²SCAN+rVV10", "program": "our DFT code", "energy_above_hull_meV_per_atom": 20, "magnetic_order": "none"}, "notes_on_the_results": {"notes": ["The remaining notes are on the crystal's structure and ground state.", "Spin–orbit coupling takes the ground state's density of states at the Fermi level from 0.00 to 1.68 per eV per atom."]}, "run_times": {"this_property": ["Our DFT code, r²SCAN+rVV10 single point with Bader charges (7 atoms, 180 k-points): 42 s on 4 vCPUs (Intel Xeon)."]}}